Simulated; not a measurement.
{"formula": "WCoP", "space_group": "P2_1/m", "property": "Bader charges", "method": {"name": "r²SCAN, with Bader's analysis of the density", "program": "our DFT code", "known_error": "In our tests on over 100 crystals, our DFT code's and VASP's mean charges of an element differed by 0.01 e in the median, and by about 0.3 e at most, in perchlorates, where our DFT code's match a calculation with all the electrons."}, "notes": ["Sites are numbered by element in the order of the structure's list, and are given only where an element's atoms differ by 0.05 e or more.", "A Bader charge is not an oxidation state: in a salt it's usually smaller, and in an alloy it also counts how the atoms share the space.", "Our own script averages the atoms' charges, and gives any maximum of the density on a bond between two like atoms of a non-metal or metalloid to those atoms.", "Electrons between the atoms, as in an electride, count as an atom's unless the density has a maximum there.", "The values leave out spin–orbit coupling.", "The remaining notes are on the crystal's structure and ground state.", "r²SCAN puts the magnetic metals Cr, Fe and Co too low in energy beside many of their compounds, so one that has been made can seem unstable, most of all where that element is among its competing phases."], "caution": "The crystal's structure or ground state is in some doubt; see the notes after the results.", "values": {"mean_charges_e": {"W": 0.89, "Co": -0.04, "P": -0.86}, "charges_of_unlike_sites_e": {"P1": -0.79, "P2": -0.91, "P3": -0.86}, "mean_basin_volumes_Å3": {"W": 13.3, "Co": 9.8, "P": 12.8}}, "structure": {"cell": {"a": 5.792, "b": 3.759, "c": 9.912, "beta": 90.13}, "sites": [["W", "2e", 0.0324, 0.25, 0.2153], ["W", "2e", 0.5364, 0.25, 0.1158], ["W", "2e", 0.6465, 0.25, 0.4156], ["Co", "2e", 0.0164, 0.25, 0.5867], ["Co", "2e", 0.1391, 0.25, 0.9558], ["Co", "2e", 0.637, 0.25, 0.7104], ["P", "2e", 0.2412, 0.25, 0.415], ["P", "2e", 0.2712, 0.25, 0.7485], ["P", "2e", 0.7648, 0.25, 0.9183]], "relaxed_in": "r²SCAN", "starting_structure": "a calculated one from the Alexandria database"}, "ground_state": {"method": "r²SCAN", "program": "our DFT code", "energy_above_hull_meV_per_atom": 22, "magnetic_order": "none"}, "notes_on_the_results": {"notes": ["The remaining notes are on the crystal's structure and ground state.", "Another structure of this formula, one from the Materials Project in space group Pnma, lies 14 meV per atom below the crystal."]}, "run_times": {"this_property": ["Our DFT code, r²SCAN single point with Bader charges (18 atoms, 440 k-points): 53 s on 16 vCPUs (Intel Xeon)."]}}